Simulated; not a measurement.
{"formula": "Ba11Bi10", "space_group": "I4/mmm", "property": "magnetic moments under pressure", "method": {"name": "r²SCAN+rVV10, from cells of slightly less and more volume with the shape and atoms relaxed, at 0 K", "program": "dft", "known_error": "In our tests of r²SCAN on three strongly magnetic metals, the net moment's fall with pressure was within 12% of the measured one in two of them, but three times too small in YFe₂, and in 29 crystals whose d ln m/d ln V was 1 or more, another meta-GGA found no magnetic order in half, and typically differed by a factor of two in the rest."}, "notes": ["The values leave out spin–orbit coupling.", "The remaining notes are on the crystal's structure and ground state.", "A real form can lie above another if it is made at high pressure or temperature. DFT can also misrank two forms, as r²SCAN puts rutile above anatase, and hcp Co above bcc."], "caution": "Some of these results are doubtful; see the notes after them.", "structure": {"cell": {"a": 13.285, "c": 19.575}, "sites": [["Ba", "4e", 0, 0, 0.345], ["Ba", "8h", 0.168, 0.168, 0], ["Ba", "16n", 0, 0.2512, 0.1908], ["Ba", "16n", 0, 0.3301, 0.3957], ["Bi", "4d", 0, 0.5, 0.25], ["Bi", "4e", 0, 0, 0.1182], ["Bi", "8h", 0.3805, 0.3805, 0], ["Bi", "8i", 0.359, 0, 0], ["Bi", "16m", 0.2107, 0.2107, 0.32]], "relaxed_in": "r²SCAN+rVV10", "starting_structure": "a calculated one from the Materials Project"}, "values": {"log_moment_slope_with_log_volume": null, "hydrostatic_bulk_modulus_GPa": 29.7}, "ground_state": {"method": "r²SCAN+rVV10", "program": "dft", "energy_above_hull_meV_per_atom": 11, "magnetic_order": "ferromagnetic", "kind_of_order_is_decided_in_this_method": false}, "notes_on_the_results": {"notes": ["With 2% less and more volume (steps of 0.02 in ln V), and the shape and atoms relaxed, in the same magnetic order, the pressure changes by +0.62 and −0.57 GPa, which is a bulk modulus of 29.7 GPa. Each 1% of volume changes a by 0.26% and c by 0.48%.", "A small strain leads to a lower energy, so the structure may be unstable, and these results are for it with its symmetry kept.", "The remaining notes are on the crystal's structure and ground state.", "The crystal lies 11 meV per atom above another structure of this formula, one built by analogy with a form of Ba₁₁Sb₁₀, in space group Immm.", "The magnetic order is undecided, since a rougher run with opposed spins, which are slight within the atomic spheres, ended near or below parallel spins and wasn't followed up. DFT often gives a metal weak moments that the real one lacks, so this one's may not be real.", "The moments vanish in a run with spin–orbit coupling, so the magnetic order that is given may exist only without it.", "The run with spin–orbit coupling was repeated from larger moments, which found no state that keeps the moments. No other order of spins was started."]}, "run_times": {"this_property": ["r²SCAN+rVV10 relaxation in a fixed cell, 5 runs (42 atoms, 75 k-points, spin-polarised): from 2.4 min (3 steps) to 4.2 min (6 steps) on 16 vCPUs (AMD EPYC), summing to 16 min."]}}